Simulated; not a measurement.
{"formula": "Nd2CuO4", "space_group": "I4/mmm", "property": "the optical frequencies, with the atoms that move in each", "method": {"name": "lattice dynamics at Γ, starting from the crystal as relaxed in revTPSS", "program": "VASP 6.6.1", "run_in": "revTPSS", "as_run": ["VASP calculated the vibrations at Γ from displacements in revTPSS, for the relaxed crystal, in its magnetic order."], "in_general": "The harmonic frequencies at the zone centre of the primitive cell are calculated in the ground state's own method and magnetic order, for a metal or an insulator. They leave out the longitudinal shift, anharmonicity and the rest of the zone, so they can't show that a crystal is stable. Against 15 or more crystals' measurements, r²SCAN's and HSE06's highest frequency was typically 2 or 3% off, more if soft. Our DFT code gives the force constants, or VASP the forces on displaced atoms, from which our own scripts take them. The scripts impose the crystal's symmetry and the acoustic sum rule, and find the modes.", "caveats": ["The ground state's runs didn't search the filling of the open d or f shell, so a state of lower energy, perhaps with a gap, may have been missed.", "Our PAW files hold the 4f electrons of Nd in the core, as those of a trivalent ion, so its 4f moments and levels are left out unless a method treats that shell by name."]}, "structure": {"cell": {"a": 3.946, "c": 12.219}, "sites": [["Nd", "4e", 0, 0, 0.3509], ["Cu", "2a", 0, 0, 0], ["O", "4c", 0, 0.5, 0], ["O", "4d", 0, 0.5, 0.25]], "relaxed_in": "revTPSS", "starting_structure": "a measured one from the Crystallography Open Database"}, "values": {"lowest_optical_vibration_at_Γ_in_cm⁻¹": 119, "highest_vibration_at_Γ_without_the_longitudinal_shift_in_cm⁻¹": 506}, "notes_on_the_results": {"notes": ["VASP calculated the vibrations at Γ from displacements in revTPSS, for the relaxed crystal, in its magnetic order.", "Optical vibrations at Γ in cm⁻¹, each with the element that has the largest share of its kinetic energy: 119 (81% Cu), 121 (×2, 54% Cu), 122 (×2, 99% Nd), 226 (100% Nd), 261 (86% O), 270 (100% O), 279 (×2, 83% O), 346 (100% O), 363 (×2, 90% O), 494 (×2, 87% O), 497 (97% O), 506 (×2, 99% O).", "Each element's frequency in cm⁻¹, if one of its atoms moved in every primitive cell, all in step, with the other atoms held, as a root mean square over sites and directions: Nd 147, Cu 202 and O 387. That leaves out the forces between an atom and its own copies, the nearest 3.9 Å away, so an atom that moved alone could be far faster. The root mean square of all the frequencies at Γ, with the three acoustic ones as zero, is 312 cm⁻¹."]}, "run_times": {"this_calculation": ["VASP, revTPSS forces in one displaced cell for Γ phonons, 9 runs (7 atoms, 972 k-points, spin-polarised): 2.9 to 7.8 min each on 16 vCPUs, summing to 44 min."]}}